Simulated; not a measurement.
{"material": "amorphous SiO₂/largely crystalline HfO₂ with an oxide layer of 50% Be and 50% P, at 3.6×10¹⁴ cations/cm²", "family": "thinner and thicker dipole layers between amorphous silica and largely crystalline hafnia", "design": {"dopant": "P", "codopant": "Be", "share": 50, "cations": 4}, "added_cations_1e14_per_cm2": {"Be": 1.81, "P": 1.81}, "method": "Learned potentials made this structure. NEP89 quenched the two films, and PET-MAD relaxed them, and then, with every mass set to 25 u, melted the middle of the stack at 5000 K, held it at 3200 K for 4.5 ps, cooled it to 1400 K in 9 ps and then to 100 K, and relaxed it. r²SCAN at 500 eV (PAW, Γ point, dipole correction) then relaxed it for up to 12 steps, towards 0.12 eV/Å. Atoms tagged 0 stayed where the potentials put them, and those tagged 2 moved as one body. The undoped stacks' and crystalline oxides' values were calculated beforehand in the DFT code, with the same PAW files. A threshold shift is the vacuum step of a blank, which is the same stack with a layer of HfO₂, less this stack's. In trials with P alone, at eight cations a cell, no chain of bonds joined the silica to the hafnia in 3 of 16 cells. The shift of such a cell is that of two separate faces with the oxide between them, and not of a bonded gate stack. The blank's layer has as many cations as this one. What HSE06 adds to the blank is taken from a blank with eight. No cell was tested for whether bonds still join the silica to the hafnia.", "check_against_measurements": "At this dose the method failed its check. With La, Al and Y, mean shifts from the blank were 0.165 V off, where predicting no shift gives 0.166, though the three came out in the measured order. From the stack with no layer, which wasn't the check's zero, they were 0.05 V off. The measured values were interpolated or scaled from other doses, and the other elements and quantities are unchecked at this one. No measured shift was compared for Be. No measured shift was compared for P.", "limits": "There is no silicon channel, gate metal or fixed charge, and the layer was put at the interface by hand. The potentials have no explicit long-range electrostatics. PET-MAD's energies favour large dipoles more than r²SCAN's do, so it probably exaggerates differences between layers. The slab's free faces can set its gap. The melt's height is fixed by an assumed volume for each oxide, which the added thickness mostly repeats.", "note": "This is one small glass. Its step scatters from glass to glass by 0.6 to 1.2 V, depending on the layer, so only the mean of many is a prediction. A state's shares are as the DFT code divides it among the atoms, and another division would give other shares.", "zero_of_the_shifts": "The blank only adds HfO₂ to HfO₂, which should shift nothing, yet its vacuum step lies 0.21 ± 0.05 V from that of the stack with no layer, for an unknown cause. So the zero of these shifts is unsure by about that much, and those from the blank were mostly more negative than the measured ones. This layer's mean shift is negative from the blank and positive from the stack with no layer, so the calculation doesn't show which way it moves a threshold.", "threshold_shift_of_all_cells_V": {"mean": -0.17, "standard_error": 0.089, "cells": 127, "mean_from_the_stack_with_no_layer": 0.041}, "r2SCAN": {"vacuum_step_hafnia_less_silica_eV": -0.772, "slab_gap_eV": 3.719, "highest_filled_state_shares": {"Si": 0.0, "O": 0.94, "Hf": 0.06, "Be": 0.0, "P": 0.0}, "lowest_empty_state_shares": {"Si": 0.0, "O": 0.51, "Hf": 0.49, "Be": 0.0, "P": 0.0}, "threshold_shift_V": -1.397, "largest_force_left_eV_per_angstrom": 0.117, "dopants": {"Be": {"effective_coordination_number": 2.53, "oxygen_bond_angstrom": 1.516, "share_of_its_oxygens_on_Si": 0.6, "share_of_its_oxygens_on_Hf": 0.4}, "P": {"effective_coordination_number": 3.98, "oxygen_bond_angstrom": 1.542, "share_of_its_oxygens_on_Si": 0.0, "share_of_its_oxygens_on_Hf": 0.88}}, "Si_O_Si_bridges": 45, "oxygens_on_one_Si": 6, "O_O_bonds": 0}, "structure_from_the_learned_potentials": {"cell_angstrom": [10.5, 10.5, 28.0], "elements": "Si Si O O Si O Si O Si Si O O O O O O Si O O Si O O Si O O O O O Si O O O O Si O O Si Si O O Si O Si Si O O Si Si O O O O O O Si O O O O O O O Si O O Si O Si Si O O Si O O O O O O Hf O Hf O O O Hf O O O O O O O Hf O O Hf O O O Hf O Hf Hf Hf Hf O Hf O Hf Hf O Hf O O O O O Hf O O Hf Hf O O Hf Hf O O O O O O O O O Hf Hf O O O Hf O Hf Hf O Be P O P O O Be O O O", "tags": "01010000111000011101111001001111111001100001110001010110001110011110111022211112211121111122122211112122122121122121211221212111121112221121111211111111111", "positions_angstrom": [[4.026, 0.804, 6.124], [9.17, 1.708, 12.809], [7.85, 9.579, 5.278], [7.86, 6.633, 9.764], [6.425, 9.243, 6.036], [7.815, 1.216, 8.492], [9.622, 6.257, 5.953], [5.628, 2.714, 8.771], [4.988, 7.011, 11.354], [2.851, 2.367, 10.732], [1.157, 5.32, 11.871], [0.784, 2.546, 5.433], [5.471, 4.987, 5.484], [0.204, 5.222, 5.253], [9.85, 6.064, 7.572], [5.449, 7.586, 9.858], [6.988, 2.208, 9.466], [2.025, 9.721, 9.325], [6.724, 6.075, 7.545], [6.396, 6.426, 9.09], [10.206, 4.374, 9.572], [3.494, 3.746, 10.134], [9.097, 3.975, 10.629], [9.876, 7.841, 5.606], [8.093, 5.905, 5.444], [5.365, 10.111, 12.249], [2.8, 4.302, 5.372], [1.184, 4.244, 7.446], [7.989, 6.681, 11.382], [6.704, 1.435, 10.852], [1.644, 6.02, 9.265], [1.984, 1.819, 9.461], [4.274, 3.319, 15.672], [4.666, 3.988, 9.063], [5.614, 5.137, 9.676], [3.598, 0.368, 7.658], [8.024, 10.09, 8.401], [1.979, 6.229, 10.861], [6.464, 6.53, 11.956], [4.524, 2.376, 5.968], [1.084, 0.961, 5.736], [5.212, 10.276, 5.652], [9.383, 9.387, 5.848], [9.094, 9.54, 11.328], [9.444, 2.699, 11.541], [4.116, 1.364, 10.833], [1.238, 4.073, 5.834], [2.177, 0.593, 8.446], [4.113, 4.438, 7.625], [4.382, 7.958, 15.997], [6.049, 7.687, 5.637], [3.596, 6.229, 11.131], [2.629, 0.649, 5.256], [8.289, 9.594, 9.916], [5.4, 1.16, 11.774], [6.734, 9.429, 7.638], [9.28, 9.691, 7.453], [1.032, 0.646, 7.324], [7.787, 3.577, 9.797], [2.071, 2.48, 12.092], [1.423, 7.723, 11.068], [10.432, 10.447, 5.155], [4.257, 4.004, 6.068], [8.695, 0.22, 12.376], [8.919, 5.312, 11.684], [1.624, 9.278, 10.818], [0.158, 9.88, 11.137], [0.467, 5.274, 8.466], [4.022, 9.431, 12.859], [8.756, 8.02, 11.89], [8.518, 9.471, 15.205], [6.55, 6.152, 5.951], [5.524, 9.763, 22.033], [7.99, 8.344, 20.691], [2.974, 9.886, 22.146], [10.49, 1.955, 13.759], [1.136, 6.567, 18.397], [0.215, 1.088, 20.101], [5.269, 1.364, 18.058], [10.497, 9.914, 22.189], [9.826, 1.34, 21.837], [1.891, 0.824, 16.357], [1.531, 9.816, 18.476], [3.364, 5.488, 14.698], [9.593, 4.677, 21.704], [7.022, 6.564, 18.622], [9.595, 4.525, 17.041], [3.966, 6.504, 18.48], [6.423, 3.614, 18.044], [0.287, 4.743, 20.014], [3.085, 6.544, 22.074], [8.014, 4.492, 20.52], [7.99, 0.305, 16.757], [0.589, 3.003, 21.983], [8.459, 6.37, 22.164], [6.745, 9.948, 20.464], [3.614, 9.923, 14.307], [1.422, 8.439, 16.212], [5.414, 4.895, 20.077], [5.208, 6.496, 14.71], [5.554, 1.288, 20.228], [5.27, 7.782, 17.828], [4.229, 8.226, 21.585], [1.919, 2.999, 20.458], [0.571, 1.01, 17.755], [2.742, 8.253, 20.171], [1.63, 9.95, 20.54], [9.46, 1.752, 16.594], [4.281, 1.04, 21.837], [6.086, 3.009, 14.627], [0.18, 8.186, 20.094], [9.651, 8.019, 21.741], [0.399, 6.429, 22.045], [5.433, 8.431, 19.834], [2.819, 4.791, 20.23], [9.59, 9.982, 17.766], [5.806, 1.73, 22.845], [4.571, 4.613, 18.207], [9.079, 7.38, 16.588], [8.676, 2.949, 22.545], [6.955, 6.318, 20.647], [0.79, 4.686, 17.948], [8.065, 0.86, 21.116], [1.194, 2.821, 18.488], [4.348, 4.927, 21.739], [7.543, 5.025, 17.345], [7.004, 8.76, 16.887], [7.027, 0.305, 18.536], [1.911, 3.372, 14.717], [3.505, 3.004, 21.908], [5.692, 5.779, 16.624], [4.401, 10.087, 17.64], [10.074, 4.81, 14.072], [5.577, 6.756, 22.021], [2.759, 1.135, 20.316], [1.712, 6.454, 20.476], [9.44, 3.366, 15.15], [6.342, 1.476, 16.244], [6.037, 4.282, 22.525], [3.93, 2.771, 18.521], [2.988, 9.647, 16.169], [5.789, 4.811, 13.933], [0.266, 8.309, 17.735], [6.866, 2.797, 21.606], [8.072, 2.336, 13.85], [10.434, 5.251, 12.713], [7.985, 8.162, 15.818], [2.538, 4.579, 16.842], [3.012, 4.179, 15.393], [5.372, 2.094, 13.06], [4.543, 7.825, 12.798], [1.429, 2.567, 13.432], [7.198, 7.277, 14.854], [2.777, 9.694, 11.866], [7.62, 4.051, 15.591]]}, "structure_after_r2SCAN": {"cell_angstrom": [10.5, 10.5, 28.0], "elements": "Si Si O O Si O Si O Si Si O O O O O O Si O O Si O O Si O O O O O Si O O O O Si O O Si Si O O Si O Si Si O O Si Si O O O O O O Si O O O O O O O Si O O Si O Si Si O O Si O O O O O O Hf O Hf O O O Hf O O O O O O O Hf O O Hf O O O Hf O Hf Hf Hf Hf O Hf O Hf Hf O Hf O O O O O Hf O O Hf Hf O O Hf Hf O O O O O O O O O Hf Hf O O O Hf O Hf Hf O Be P O P O O Be O O O", "tags": "01010000111000011101111001001111111001100001110001010110001110011110111022211112211121111122122211112122122121122121211221212111121112221121111211111111111", "positions_angstrom": [[4.026, 0.804, 6.124], [9.209, 1.693, 12.77], [7.85, 9.579, 5.278], [7.872, 6.623, 9.758], [6.425, 9.243, 6.036], [7.815, 1.216, 8.492], [9.622, 6.257, 5.953], [5.628, 2.714, 8.771], [4.999, 7.015, 11.321], [2.866, 2.373, 10.717], [1.179, 5.311, 11.833], [0.784, 2.546, 5.433], [5.471, 4.987, 5.484], [0.204, 5.222, 5.253], [9.85, 6.064, 7.572], [5.465, 7.593, 9.832], [6.996, 2.219, 9.456], [2.032, 9.721, 9.319], [6.724, 6.075, 7.545], [6.406, 6.422, 9.086], [10.223, 4.37, 9.57], [3.498, 3.756, 10.125], [9.106, 3.969, 10.613], [9.876, 7.841, 5.606], [8.093, 5.905, 5.444], [5.385, 10.1, 12.189], [2.8, 4.302, 5.372], [1.184, 4.244, 7.446], [8.003, 6.672, 11.373], [6.725, 1.453, 10.846], [1.645, 6.041, 9.242], [1.987, 1.824, 9.454], [4.348, 3.319, 15.637], [4.674, 3.991, 9.059], [5.626, 5.135, 9.676], [3.598, 0.368, 7.658], [8.024, 10.09, 8.401], [1.995, 6.234, 10.836], [6.472, 6.536, 11.94], [4.524, 2.376, 5.968], [1.084, 0.961, 5.736], [5.212, 10.276, 5.652], [9.383, 9.387, 5.848], [9.104, 9.528, 11.311], [9.466, 2.682, 11.5], [4.132, 1.369, 10.802], [1.238, 4.073, 5.834], [2.177, 0.593, 8.446], [4.113, 4.438, 7.625], [4.449, 7.938, 15.935], [6.049, 7.687, 5.637], [3.612, 6.232, 11.089], [2.629, 0.649, 5.256], [8.286, 9.58, 9.908], [5.413, 1.156, 11.743], [6.734, 9.429, 7.638], [9.28, 9.691, 7.453], [1.032, 0.646, 7.324], [7.802, 3.588, 9.769], [2.1, 2.484, 12.08], [1.445, 7.725, 11.064], [10.432, 10.447, 5.155], [4.257, 4.004, 6.068], [8.709, 0.212, 12.352], [8.925, 5.299, 11.673], [1.633, 9.278, 10.812], [0.164, 9.874, 11.114], [0.467, 5.274, 8.466], [4.044, 9.437, 12.821], [8.779, 8.008, 11.872], [8.61, 9.443, 15.098], [6.55, 6.152, 5.951], [5.658, 9.73, 21.941], [8.124, 8.31, 20.599], [3.108, 9.853, 22.055], [10.534, 1.929, 13.711], [1.227, 6.533, 18.306], [0.346, 1.051, 20.01], [5.389, 1.348, 17.986], [10.631, 9.881, 22.098], [9.96, 1.306, 21.745], [1.976, 0.817, 16.282], [1.641, 9.77, 18.373], [3.421, 5.475, 14.641], [9.727, 4.644, 21.612], [7.156, 6.55, 18.54], [9.672, 4.489, 16.979], [4.088, 6.485, 18.415], [6.513, 3.591, 17.953], [0.421, 4.713, 19.933], [3.22, 6.511, 21.982], [8.148, 4.458, 20.428], [8.094, 0.266, 16.663], [0.724, 2.97, 21.891], [8.593, 6.336, 22.072], [6.88, 9.915, 20.372], [3.676, 9.932, 14.275], [1.502, 8.406, 16.111], [5.549, 4.862, 19.987], [5.28, 6.481, 14.649], [5.688, 1.254, 20.136], [5.374, 7.772, 17.753], [4.363, 8.193, 21.493], [2.053, 2.966, 20.366], [0.661, 0.983, 17.679], [2.876, 8.22, 20.079], [1.764, 9.916, 20.448], [9.552, 1.732, 16.529], [4.415, 1.006, 21.746], [6.149, 2.988, 14.578], [0.309, 8.151, 20.009], [9.785, 7.985, 21.65], [0.533, 6.396, 21.954], [5.554, 8.421, 19.744], [2.953, 4.758, 20.138], [9.691, 9.943, 17.667], [5.941, 1.697, 22.753], [4.662, 4.584, 18.136], [9.171, 7.342, 16.468], [8.81, 2.916, 22.454], [7.089, 6.285, 20.555], [0.868, 4.655, 17.874], [8.199, 0.826, 21.024], [1.289, 2.795, 18.4], [4.482, 4.894, 21.647], [7.632, 5.008, 17.26], [7.1, 8.721, 16.783], [7.141, 0.258, 18.44], [1.969, 3.362, 14.7], [3.639, 2.97, 21.816], [5.788, 5.78, 16.554], [4.504, 10.069, 17.578], [10.132, 4.791, 14.034], [5.712, 6.722, 21.929], [2.893, 1.102, 20.224], [1.846, 6.42, 20.384], [9.498, 3.342, 15.098], [6.438, 1.45, 16.169], [6.171, 4.249, 22.433], [4.032, 2.741, 18.464], [3.056, 9.629, 16.133], [5.825, 4.783, 13.878], [0.362, 8.264, 17.635], [7.0, 2.763, 21.514], [8.114, 2.324, 13.803], [10.465, 5.252, 12.682], [8.077, 8.134, 15.707], [2.632, 4.581, 16.796], [3.085, 4.171, 15.346], [5.381, 2.066, 13.043], [4.549, 7.832, 12.749], [1.47, 2.55, 13.423], [7.28, 7.257, 14.746], [2.782, 9.71, 11.857], [7.686, 4.048, 15.513]]}, "run_times": ["melt and quench of 2 cells with the learned potential PET-MAD, 64 runs (155 atoms): 3,953 to 5,178 s each on 4 vCPUs (AMD EPYC).", "r²SCAN relaxation, 128 runs (155 atoms): 99 to 904 s each on 16 vCPUs (AMD EPYC, Intel Xeon).", "HSE06 single point, 3 runs (155 atoms): 358 to 512 s each on 16 vCPUs (AMD EPYC)."]}